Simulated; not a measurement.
{"formula": "NbV3Pd12", "space_group": "P4/mmm", "property": "Bader charges", "method": {"name": "r²SCAN, with Bader's analysis of the density", "program": "our DFT code", "known_error": "In our tests on over 100 crystals, our DFT code's and VASP's mean charges of an element differed by 0.01 e in the median, and by about 0.3 e at most, in perchlorates, where our DFT code's match a calculation with all the electrons."}, "notes": ["A Bader charge is not an oxidation state: in a salt it's usually smaller, and in an alloy it also counts how the atoms share the space.", "Our own script averages the atoms' charges, and gives any maximum of the density on a bond between two like atoms of a non-metal or metalloid to those atoms.", "Electrons between the atoms, as in an electride, count as an atom's unless the density has a maximum there.", "The remaining notes are on the crystal's structure and ground state.", "r²SCAN can give a metal moments that are too large, or that the real one lacks, and can choose the wrong order."], "structure": {"cell": {"a": 3.904, "c": 15.594}, "sites": [["Nb", "1a", 0, 0, 0], ["V", "1b", 0, 0, 0.5], ["V", "2g", 0, 0, 0.2584], ["Pd", "1c", 0.5, 0.5, 0], ["Pd", "1d", 0.5, 0.5, 0.5], ["Pd", "2h", 0.5, 0.5, 0.2498], ["Pd", "4i", 0, 0.5, 0.1241], ["Pd", "4i", 0, 0.5, 0.3753]], "relaxed_in": "r²SCAN", "starting_structure": "a calculated one from the Alexandria database"}, "values": {"mean_charges_e": {"Nb": 1.53, "V": 1.24, "Pd": -0.44}, "mean_basin_volumes_Å3": {"Nb": 12.5, "V": 10.4, "Pd": 16.2}}, "ground_state": {"method": "r²SCAN", "program": "our DFT code", "energy_above_hull_meV_per_atom": 8, "magnetic_order": "antiferromagnetic"}, "run_times": {"this_property": ["Our DFT code, r²SCAN single point with Bader charges (32 atoms, 576 k-points, spin-polarised): 12 min on 16 vCPUs (Intel Xeon)."]}}